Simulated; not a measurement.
{"formula": "C7H10FN3O3S", "space_group": "P-1", "property": "orbital make-up of the electronic states", "method": {"name": "r²SCAN+rVV10, with Löwdin's projections of the states", "program": "our DFT code", "known_error": "In our tests on 61 crystals, our DFT code and VASP agreed within 0.05 eV on a centre and 1 point on a share nine times in ten, but another choice of orbitals often changes a share by 10 to 60% of itself, and typically moves a centre by 0.1 eV, or by 0.3 for an early metal's d and 0.7 for a metal's p."}, "notes": ["Our DFT code projects the states on free atoms' orbitals, made orthogonal by Löwdin's method, and our own script averages over energy, so counts and shares are approximate.", "A shell's centre is the mean energy of the middle 80% of its filled states, over all its element's atoms, and its marks are the means around their 10% and 90% points. Its count includes its share of the bonds, so a formally empty shell has one too.", "Energies are from the valence-band top, and states are counted down to −12 eV. A shell may have gaps between its marks, so its centre is a mean and needn't be a level. Weight in a distant band can pull a mark far out, and the centre too.", "The shares of the highest filled and the lowest empty state are means over any states that are degenerate with them. Those within 0.3 eV can differ, since a flatter band nearby can outweigh that state.", "The rest of the states lies in shells that aren't named, such as most elements' outer s, or in no orbital, as between the atoms.", "The remaining notes are on the crystal's structure and ground state.", "In a crystal of molecules, the gap in r²SCAN+rVV10 was typically 35 to 45% narrower than by G₀W₀ in our tests."], "caution": "Some of these results are doubtful; see the notes after them.", "values": {"filled_shells": {"C 2p": {"electrons_per_atom": 2.7, "centre_eV": -4.84, "lower_mark_eV": -9.5, "upper_mark_eV": -0.7}, "H 1s": {"electrons_per_atom": 0.6, "centre_eV": -6.87, "lower_mark_eV": -10.2, "upper_mark_eV": -3.7}, "O 2p": {"electrons_per_atom": 4.9, "centre_eV": -3.28, "lower_mark_eV": -7.1, "upper_mark_eV": -1.2}, "N 2p": {"electrons_per_atom": 4.2, "centre_eV": -5.23, "lower_mark_eV": -9.7, "upper_mark_eV": -0.8}, "S 3p": {"electrons_per_atom": 1.5, "centre_eV": -6.89, "lower_mark_eV": -10.7, "upper_mark_eV": -4.6}, "F 2p": {"electrons_per_atom": 5.3, "centre_eV": -5.58, "lower_mark_eV": -9.0, "upper_mark_eV": -2.9}}, "shares_within_0.3_eV_of_the_valence_band_top_percent": {"C 2p": 88, "F 2p": 9, "O 2p": 1, "N 2p": 1, "the rest": 1}, "shares_within_0.3_eV_of_the_conduction_band_bottom_percent": {"C 2p": 87, "O 2p": 4, "S 3p": 2, "the rest": 7}, "shares_of_the_highest_filled_state_percent": {"C 2p": 89, "F 2p": 9, "N 2p": 1, "O 2p": 1, "the rest": 1}, "shares_of_the_lowest_empty_state_percent": {"C 2p": 86, "O 2p": 4, "S 3p": 3, "the rest": 6}}, "structure": {"cell": {"a": 7.139, "b": 7.233, "c": 10.871, "alpha": 73.73, "beta": 84.01, "gamma": 63.11}, "sites": [["C", "2i", 0.0201, 0.2868, 0.381], ["C", "2i", 0.2237, 0.8423, 0.9356], ["C", "2i", 0.2668, 0.7263, 0.0636], ["C", "2i", 0.3861, 0.3021, 0.9565], ["C", "2i", 0.3788, 0.8852, 0.8637], ["C", "2i", 0.4228, 0.1866, 0.0836], ["C", "2i", 0.463, 0.653, 0.1186], ["H", "2i", 0.0346, 0.0022, 0.3724], ["H", "2i", 0.0522, 0.5564, 0.3706], ["H", "2i", 0.0713, 0.8992, 0.892], ["H", "2i", 0.1466, 0.6922, 0.1206], ["H", "2i", 0.2663, 0.459, 0.621], ["H", "2i", 0.2774, 0.0043, 0.3746], ["H", "2i", 0.2696, 0.703, 0.6102], ["H", "2i", 0.288, 0.3229, 0.3706], ["H", "2i", 0.3012, 0.1527, 0.1387], ["H", "2i", 0.4999, 0.4387, 0.7824], ["O", "2i", 0.1029, 0.137, 0.6786], ["O", "2i", 0.4229, 0.8452, 0.6326], ["O", "2i", 0.4377, 0.156, 0.6676], ["N", "2i", 0.1182, 0.0828, 0.3764], ["N", "2i", 0.1288, 0.3975, 0.3745], ["N", "2i", 0.1875, 0.6213, 0.6051], ["S", "2i", 0.331, 0.0178, 0.6984], ["F", "2i", 0.1949, 0.3739, 0.9036]], "relaxed_in": "r²SCAN+rVV10", "starting_structure": "a measured one from the Crystallography Open Database"}, "ground_state": {"method": "r²SCAN+rVV10", "program": "our DFT code", "energy_above_hull_meV_per_atom": 178, "magnetic_order": "none"}, "notes_on_the_results": {"notes": ["What a shell has below the lowest energy that is counted, as in the 2s bands of N, O and F, is left out, so its count can be short. That limit may run through a band here, so the marks and centres of H 1s and S 3p may depend on it.", "The remaining notes are on the crystal's structure and ground state.", "Its volume ends 6% smaller than in the measured structure from which it began. The calculation leaves out thermal and zero-point expansion."]}, "run_times": {"this_property": ["Our DFT code, r²SCAN+rVV10 single point with density of states (50 atoms, 48 k-points, 486-point k-mesh for the density of states): 2.5 min on 16 vCPUs (AMD EPYC)."]}}